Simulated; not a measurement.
{"formula": "AgIn2SbTe2", "space_group": "Cmc2_1", "property": "self-trapping of a carrier as a small polaron", "of": {"carrier": "hole"}, "method": {"name": "r²SCAN+rVV10 supercell at one k-point, searched from several distortions in PBEsol, with the carrier's self-interaction avoided by taking its energy from an orbital of the distorted, neutral cell and its forces from a run with a twentieth of it", "program": "VASP 6.6.1, with our DFT code for the permittivities", "known_error": "In 34 cases in oxides and halides, of which only three were free holes, it agreed with measurement on whether a carrier traps itself."}, "notes": ["A starting distortion around a single atom was calculated for Sb, Ag and Te, and for no other element.", "The values leave out spin–orbit coupling.", "The remaining notes are on the crystal's structure and ground state.", "r²SCAN+rVV10 puts Cu's and Ag's filled d levels too high, so such a compound's gap is typically 0.6 to 1.1 eV too narrow, and can close."], "values": {"trapping_energy_eV": 0.0}, "structure": {"cell": {"a": 13.727, "b": 7.895, "c": 7.571}, "sites": [["Ag", "4a", 0, 0.1789, 0], ["In", "8b", 0.154, 0.3202, 0.4859], ["Sb", "4a", 0, 0.1376, 0.3532], ["Te", "8b", 0.168, 0.3369, 0.8666]], "relaxed_in": "r²SCAN+rVV10", "starting_structure": "a calculated one from the Alexandria database"}, "ground_state": {"method": "r²SCAN+rVV10", "program": "our DFT code", "energy_above_hull_meV_per_atom": 85, "magnetic_order": "none"}, "notes_on_the_results": {"notes": ["The supercell has 48 atoms, and its images lie 10.9 Å apart. In that cell, at one mean-value k-point, away from Γ, VASP relaxed five starting distortions with PBEsol, in which none bound the hole, and then the likeliest of them with r²SCAN+rVV10. In r²SCAN+rVV10, at that k-point, the undistorted cell's highest filled orbital is 36% on Sb, 30% on Ag, 19% on Te and 14% on In, counting only what lies within spheres about the atoms.", "No self-trapped hole was found. From the likeliest starting structure it spread too far to count as localised in both functionals, even when the forces that it exerts on the atoms were artificially increased. So the trapping energy is given as 0. A large polaron, wider than the cell, isn't ruled out."]}, "run_times": {"this_property": ["Our DFT code, r²SCAN single point, 2 runs (12 atoms): 17 s (3×3×3 k-mesh) and 32 s (96 k-points) on 4 vCPUs (AMD EPYC).", "Our DFT code, r²SCAN single point with band energies (12 atoms, 72 k-points, bands at 76 k-points): 24 s on 16 vCPUs (AMD EPYC).", "Our DFT code, r²SCAN single point with band energies, 5 runs (12 atoms, 72 k-points): from 34 s (bands at 7 k-points) to 37 s (bands at 10 k-points) on 4 vCPUs (AMD EPYC), summing to 2.9 min.", "Our DFT code, r²SCAN DFPT permittivity and Born charges with their ground state (12 atoms, 3×3×3 k-mesh): 3.1 min on 16 vCPUs (AMD EPYC).", "Our DFT code, r²SCAN DFPT Γ-point phonons with their ground state (12 atoms, 3×3×3 k-mesh): 54 min on 16 vCPUs (Intel Xeon).", "pydefect, finite-size charge corrections: 2 s on 4 vCPUs (Intel Xeon)."]}}